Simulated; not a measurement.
{"formula": "NaSr2UF8", "space_group": "I4/mmm", "property": "orbital make-up of the electronic states", "method": {"name": "r²SCAN+U (U = 1 eV on uranium), with Löwdin's projections of the states", "program": "dft", "known_error": "We haven't tested it with a U on an f shell, and without a U another choice of orbitals often changes a share by 10 to 60% of itself, and typically moves a centre by 0.1 eV, or by 0.3 for an early metal's d and 0.7 for a metal's p."}, "notes": ["The DFT code projects the states on free atoms' orbitals, made orthogonal by Löwdin's method, and our own script averages over energy, so counts and shares are approximate.", "A shell's centre is the mean energy of the middle 80% of its filled states, over all its element's atoms, and its marks are the means around their 10% and 90% points. Its count includes its share of the bonds, so a formally empty shell has one too.", "What a shell has below the lowest energy that is counted, as in the 2s bands of N, O and F, is left out, so its count can be short.", "Energies are from the valence-band top, and states are counted down to −12 eV. A shell may have gaps between its marks, so its centre is a mean and needn't be a level. Weight in a distant band can pull a mark far out, and the centre too.", "The U lowers the filled states of the shell that it acts on and raises the empty ones, so these figures depend on its size.", "In reality the 5f states of U are much changed by spin–orbit coupling and by correlation, which are left out, so their figures are only a rough guide.", "The shares of the highest filled and the lowest empty state are means over any states that are degenerate with them. Those within 0.3 eV can differ, since a flatter band nearby can outweigh that state.", "The empty d shell of Sr is projected on for the shares, and not for the counts.", "The d shells of Sr and U are wide enough to take in part of the neighbours' states, so their weight in the filled states can be too high.", "The remaining notes are on the crystal's structure and ground state.", "The ground state's moments on uranium are the spins alone, without the orbital moments that spin–orbit coupling brings. The real moments on uranium, and their order, may be quite different, or they may vanish.", "In our tests on UO₂, CeO₂ and CeF₃, the gap in r²SCAN+U was about 1 to 3 eV too narrow (against the measured gaps in Chen and Kaltsoyannis, J. Phys. Chem. C 126, 11426, 2022; Lukens et al., Chemical Science, 2023; and Itoh et al., Journal of Luminescence, 2009).", "With spin–orbit coupling a gap in r²SCAN+U is usually too narrow, so it needn't be nearer the real one than the gap without.", "r²SCAN+U can choose the wrong magnetic order, or give one to a crystal that really has none."], "caution": "Some of these results are doubtful; see the notes after them.", "structure": {"cell": {"a": 5.731, "c": 11.461}, "sites": [["Na", "2a", 0, 0, 0], ["Sr", "4d", 0, 0.5, 0.25], ["U", "2b", 0, 0, 0.5], ["F", "16m", 0.244, 0.244, 0.3767]], "relaxed_in": "r²SCAN+U (U = 1 eV on uranium)", "starting_structure": "a calculated one, made by putting other elements into a structure from the Materials Project or the Crystallography Open Database and relaxing it with the learned potential PET-OMat"}, "values": {"filled_shells": {"U 6d": {"electrons_per_atom": 0.9, "centre_eV": -7.45, "lower_mark_eV": -7.8, "upper_mark_eV": -6.9}, "U 5f": {"electrons_per_atom": 3.2, "centre_eV": -0.01, "lower_mark_eV": -3.1, "upper_mark_eV": 0.0}, "F 2p": {"electrons_per_atom": 5.7, "centre_eV": -6.7, "lower_mark_eV": -7.6, "upper_mark_eV": -6.0}}, "shares_within_0.3_eV_of_the_valence_band_top_percent": {"U 5f": 97, "F 2p": 3}, "shares_within_0.3_eV_of_the_conduction_band_bottom_percent": {"F 2p": 1, "U 6d": 1, "Sr 4d": 1, "the rest": 97}, "shares_of_the_highest_filled_state_percent": {"U 5f": 97, "F 2p": 3}, "shares_of_the_lowest_empty_state_percent": {"U 6d": 1, "the rest": 99}, "other_spins_edge_below_the_valence_band_top_eV": 5.72, "other_spins_edge_above_the_conduction_band_bottom_eV": 0.11, "top_and_bottom_have_opposite_spins": false}, "ground_state": {"method": "r²SCAN+U", "program": "dft", "energy_above_hull_meV_per_atom": 17, "magnetic_order": "ferromagnetic", "kind_of_order_is_decided_in_this_method": false}, "notes_on_the_results": {"notes": ["The rest of the states lies in shells that aren't named, such as most elements' outer s, or in no orbital, as between the atoms. At the conduction-band bottom it is so large that the named shells are a poor description. Most metals' empty p shells aren't projected on, so their neighbours' counts and shares take in part of that weight.", "The remaining notes are on the crystal's structure and ground state.", "The magnetic order is undecided, since the lowest states are too close to rank with confidence.", "The gap depends on the order: in r²SCAN+U and on the same k-points, another state, with opposed spins and no net moment, has a gap that is 0.06 eV wider.", "The electrons with a U may settle in several states, and this is the lowest that a search found in this cell."]}, "run_times": {"this_property": ["r²SCAN+U single point with density of states, 2 runs (12 atoms, 5×5×5 k-mesh, 11×11×11 k-mesh for the density of states, spin-polarised): 27 to 31 s each on 16 vCPUs (Intel Xeon).", "Of these, the runs added for the analysis of the shells (methods run: r²SCAN+U) used 7.2 vCPU-minutes.", "Of these, the runs added for the analysis of the band edges (methods run: r²SCAN+U) used 8.3 vCPU-minutes.", "A calculation may also rest on runs that weren't added for it."]}}